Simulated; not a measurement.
{"formula": "ThS2Cl2", "space_group": "C2/m", "property": "effective masses", "method": {"name": "r²SCAN+rVV10 without spin–orbit coupling or phonons, as the bare bands' conductivity masses, averaged over each edge's carriers at 300 K", "program": "The DFT code and BoltzTraP2 26.3.1", "known_error": "We have no test on the bands of thorium, whose masses depend strongly on the functional."}, "notes": ["The layers lie in the ab plane.", "A carrier's mass is the harmonic mean over directions.", "The distance to the next band is the least at one k-point, among the states within 0.1 eV of the edge.", "Values are capped at 50 mₑ. A heavier mass is only rough, and the interpolation's noise can make it far too light.", "In reality an actinide's 5f bands are much changed by spin–orbit coupling and by correlation, which are left out, so the figures for any edge that is made of them are only a rough guide.", "Coordinates of k are in the reciprocal axes of the conventional cell.", "The remaining notes are on the crystal's structure and ground state.", "The gap in r²SCAN+rVV10 is typically 20 to 30% too narrow, by our tests."], "caution": "Some of these results are doubtful; see the notes after them.", "values": {"electron_mass_mₑ": 1.3, "electron_masses_by_direction_mₑ": {"at 3° from [10−1]": 0.73, "at 5° from [101]": 1.9, "along b": 2.7}, "electron_mass_within_layers_mₑ": 1.3, "electron_density_of_states_mass_mₑ": 2.2, "effective_density_of_conduction_states_at_300_K_per_cm3": 8.3e+19, "conduction_bottom_at": "near k = (0.53, 0, −0.56)", "distance_to_the_next_conduction_band_eV": 0.05, "hole_mass_mₑ": 2.4, "hole_masses_by_direction_mₑ": {"along [101]": 0.83, "at 2° from [10−1]": 20, "along b": "over 50"}, "hole_mass_within_layers_mₑ": 4.5, "hole_density_of_states_mass_mₑ": 9.4, "effective_density_of_valence_states_at_300_K_per_cm3": 7.2e+20, "valence_top_at": "near k = (0.22, 0.67, −0.22)", "distance_to_the_next_valence_band_eV": 0.53}, "structure": {"cell": {"a": 6.875, "b": 13.14, "c": 6.668, "beta": 111.35}, "sites": [["Th", "4g", 0, 0.1459, 0], ["S", "4i", 0.1411, 0, 0.3351], ["S", "4i", 0.326, 0, 0.1462], ["Cl", "8j", 0.2664, 0.2943, 0.2512]], "relaxed_in": "r²SCAN+rVV10", "starting_structure": "a calculated one from the Alexandria database"}, "ground_state": {"method": "r²SCAN+rVV10", "program": "dft", "energy_above_hull_meV_per_atom": 55, "magnetic_order": "none"}, "notes_on_the_results": {"notes": ["Holes, whose edge lies at a point near k = (0.22, 0.67, −0.22): 0.83 mₑ along [101], 20.4 at 2° from [10−1] and 1600 along b, with a harmonic mean of 2.40. Within the layers the mass runs from 2.27 mₑ along a to 1600 along b, with a harmonic mean of 4.53, or 4.34 with the heavier counted as 50. Their density-of-states mass, with all bands and valleys, is 9.36 mₑ. At the edge's own wavevector, the next band lies 0.69 eV lower. Among the states within 0.1 eV of the edge, that vertical distance falls to about 0.53 eV.", "HSE06 puts the valence top near k = (0.17, 0.5, −0.17), so the holes' masses may differ from these.", "The remaining notes are on the crystal's structure and ground state.", "The crystal's relaxation moved far from the starting structure."]}, "run_times": {"this_property": ["r²SCAN+rVV10 single point with band energies, 6 runs (10 atoms, 36 k-points): from 4 s (bands at 64 k-points) to 20 s (bands at 320 k-points) on 16 vCPUs, summing to 66 s.", "r²SCAN+rVV10 single point with band energies (10 atoms, 36 k-points, bands at 2 k-points): 10 s on 4 vCPUs (Intel Xeon).", "BoltzTraP2, band interpolation and Boltzmann transport (10 atoms, 3 bands, 655 irreducible k-points): 25 s on 4 vCPUs (AMD EPYC).", "Together these used 20 vCPU-minutes."]}}